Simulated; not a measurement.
{"formula": "Mo2Se3S", "space_group": "P3m1", "property": "Seebeck coefficient against doping and temperature", "of": {"carriers": "electrons"}, "method": {"name": "Boltzmann equation at a constant relaxation time, on r²SCAN's bands with spin–orbit coupling and without rVV10", "program": "The DFT code and BoltzTraP2 26.3.1", "known_error": "In our tests on 18 doped crystals with gaps under 1 eV in r²SCAN, it missed 76 measured coefficients by 24 μV/K in the median, and nine in ten by under 100. Our checks add no k-points between the lines that a note describes, so a value can occasionally be off by several times what they show, above all where many bands cross near an edge, as in a supercell."}, "notes": ["Each mass is that of one parabolic band with as many electrons and the same conductivity or Seebeck coefficient. Those are of the electrons alone, and count the undoped crystal's own among them.", "While one sign of carrier conducts, the coefficient depends on how the relaxation time changes with energy, and not on its length. The second set of values has scattering in proportion to the density of states, which in doped crystals missed measurements by more, nearly always falling short, and sometimes had the wrong sign.", "Doping only moves the Fermi level in the static crystal's bands, which is crude at 10²¹ per cm³. Phonon drag and polarons are left out, and whether the crystal can be so doped or so heated isn't calculated."], "caution": "Some of these results are doubtful; see the notes after them.", "values": {"net_doping_per_cm3": [1e+18, 1e+19, 1e+20, 1e+21], "seebeck_coefficient_microvolt_per_K": {"300 K": [-558, -361, -175, -70], "600 K": [-666, -470, -279, -120], "900 K": [-350, -518, -334, -154]}, "seebeck_coefficient_with_scattering_by_density_of_states_microvolt_per_K": {"300 K": [-518, -320, -129, -29], "600 K": [-591, -397, -203, -56], "900 K": [-9, -422, -257, -86]}, "seebeck_coefficient_by_axis_microvolt_per_K": {"a": {"300 K": [-554, -356, -169, -63], "600 K": [-654, -458, -266, -111], "900 K": [-332, -506, -323, -146]}, "c": {"300 K": [-876, -673, -432, -107], "600 K": [-804, -608, -399, -160], "900 K": [-483, -595, -403, -187]}}, "conductivity_over_relaxation_time_1e18_per_ohm_m_s": {"300 K": [0.038, 0.37, 3.6, 33], "600 K": [0.034, 0.34, 3.4, 30], "900 K": [0.065, 0.3, 2.9, 26]}, "conductivity_over_relaxation_time_by_axis_1e18_per_ohm_m_s": {"a": {"300 K": [0.056, 0.55, 5.3, 41], "600 K": [0.047, 0.47, 4.6, 37], "900 K": [0.085, 0.4, 3.8, 32]}, "c": {"300 K": [0.0015, 0.016, 0.27, 16], "600 K": [0.0083, 0.084, 0.95, 16], "900 K": [0.024, 0.12, 1.2, 15]}}, "undoped_seebeck_coefficient_microvolt_per_K": {"600 K": -153, "900 K": -103}, "undoped_seebeck_coefficient_with_scattering_by_density_of_states_microvolt_per_K": {"600 K": 263, "900 K": 223}, "undoped_seebeck_coefficient_by_axis_microvolt_per_K": {"a": {"600 K": -173, "900 K": -82}, "c": {"600 K": null, "900 K": -259}}, "undoped_conductivity_over_relaxation_time_1e18_per_ohm_m_s": {"600 K": 0.0021, "900 K": 0.056}, "undoped_conductivity_over_relaxation_time_by_axis_1e18_per_ohm_m_s": {"a": {"600 K": 0.0028, "900 K": 0.074}, "c": {"600 K": 0.00067, "900 K": 0.02}}, "undoped_carriers_of_each_sign_per_cm3": {"600 K": 3.4e+16, "900 K": 1e+18}, "fermi_level_above_the_conduction_band_bottom_eV": {"300 K": [-0.11, -0.05, 0.03, 0.17], "600 K": [-0.27, -0.15, -0.02, 0.15], "900 K": [-0.43, -0.28, -0.1, 0.12]}, "conductivity_mass_in_electron_masses": {"300 K": [0.75, 0.75, 0.78, 0.86], "600 K": [0.83, 0.83, 0.84, 0.94], "900 K": [0.94, 0.94, 0.96, 1.1]}, "seebeck_mass_in_electron_masses": {"300 K": [1.7, 1.7, 1.7, 2.4], "600 K": [1.9, 1.9, 2.0, 2.2], "900 K": [2.1, 2.1, 2.1, 2.1]}, "highest_power_factor_over_relaxation_time_1e10_W_per_m_K2_s": {"300 K": 17, "600 K": 44, "900 K": 62}, "doping_at_that_power_factor_per_cm3": {"300 K": 8e+20, "600 K": 8e+20, "900 K": 9e+20}, "seebeck_coefficient_at_that_power_factor_microvolt_per_K": {"300 K": -81, "600 K": -136, "900 K": -165}, "with_a_coefficient_of_at_least_100_microvolt_per_K": {"highest_power_factor_over_relaxation_time_1e10_W_per_m_K2_s": {"300 K": 15}, "doping_at_that_power_factor_per_cm3": {"300 K": 4e+20}, "seebeck_coefficient_at_that_power_factor_microvolt_per_K": {"300 K": -100}}, "gap_of_these_bands_eV": 0.84}, "structure": {"cell": {"a": 3.271, "c": 12.923}, "sites": [["Mo", "1a", 0, 0, 0], ["Mo", "1b", "1/3", "2/3", 0.4902], ["Se", "1a", 0, 0, 0.361], ["Se", "1a", 0, 0, 0.6193], ["Se", "1b", "1/3", "2/3", 0.8699], ["S", "1b", "1/3", "2/3", 0.117]], "relaxed_in": "r²SCAN+rVV10", "starting_structure": "a calculated one from the Open Quantum Materials Database"}, "ground_state": {"method": "r²SCAN+rVV10", "program": "dft", "energy_above_hull_meV_per_atom": 7, "magnetic_order": "none"}, "notes_on_the_results": {"notes": ["The undoped crystal's own electrons and holes change the coefficient by 10 μV/K or more up to 10¹⁹ per cm³ at 900 K, and the second set's often at heavier doping and lower temperature too. Those values hang on the gap, and on giving electrons and holes the same relaxation time. r²SCAN usually makes a gap too narrow. HSE06 gives these bands a gap of 1.19 eV.", "The bands have a gap of 0.84 eV, against a gap of 0.86 eV without spin–orbit coupling.", "The sums count the calculated bands' states within 1.2 eV of the band edges, with BoltzTraP2's limit on the Fermi function's argument (fd._FD_XMAX) set to 60. For the second set, our script finds the mean squared velocity at each energy in bins of 0.005 meV, on up to eight randomly shifted k-meshes.", "BoltzTraP2 interpolated the bands from 399 k-points that symmetry leaves distinct, and misses further points near the edges by about 1 meV. The crystal's lattice planes lie up to 12.9 Å apart, so each k-point near a band edge was put on a line of 12 across the zone, at right angles to those planes. As a check, the sums were repeated with lines of half as many, and with a Fourier series that is smoother from one line to the next, each time with other random shifts. That changes the given tables of Seebeck coefficients and conductivities by 3% or less, with a coefficient's size taken as at least 86 μV/K and at most 500. Any that it changes by over 5%, or doesn't give, is null, as is an axis's coefficient wherever its conductivity is. So is any mass or power factor that rests on one, or itself changes by over 10%, or whose best doping isn't settled.", "The undoped values hang on the gap, and the coefficient above all on the assumption that electrons and holes have the same relaxation time. At 600 and 900 K the two sets disagree even in its sign, so the bands alone don't settle it. At 600 K they hold only for a perfect crystal, since a real one's defects can outnumber so few carriers. At 300 K so few carriers cross the gap that they aren't given.", "The values without an axis are for grains of all orientations side by side. It can conduct under 5% as well along c as it does at best, so the coefficient there is of little use, and a few carriers of the other sign can set it.", "The highest power factor is sought among the dopings of 10¹⁷ to 10²¹ per cm³ that give the coefficient the carriers' own sign, and leave the Fermi level within 0.5 eV of the gap. At 300 K its coefficient is under 100 μV/K in size, so the carriers' own conduction of heat would leave a poor thermoelectric.", "The remaining notes are on the crystal's structure and ground state.", "At its size, the gap in r²SCAN+rVV10 is typically 20 to 40% too narrow, by our tests, and can be under half the real one."]}, "run_times": {"this_property": ["r²SCAN single point, 2 runs (6 atoms): 4 s (98 k-points) and 7 s (432 k-points) on 4 vCPUs (AMD EPYC).", "r²SCAN single point with band energies, 2 runs (6 atoms, 225 k-points): 5 s (bands at 12 k-points) and 13 s (bands at 123 k-points) on 4 vCPUs (AMD EPYC).", "r²SCAN+SOC single point with band energies, 2 runs (6 atoms, 225 k-points): 13 s (bands at 50 k-points) and 24 s (bands at 125 k-points) on 16 vCPUs (AMD EPYC).", "r²SCAN+SOC single point with band energies, 3 runs (6 atoms, 225 k-points): from 26 s (bands at 15 k-points) to 97 s (bands at 128 k-points) on 4 vCPUs, summing to 3.1 min.", "BoltzTraP2, band interpolation and Boltzmann transport, 3 runs (6 atoms, 14 bands): from 22 s to 29 s (both of those: 399 irreducible k-points) on 4 vCPUs (AMD EPYC), summing to 79 s.", "Together these used 30 vCPU-minutes."]}}